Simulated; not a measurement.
{"formula": "Ta2TeSe2", "space_group": "C2/m", "property": "plasma frequency and Fermi velocity", "method": {"name": "r²SCAN+rVV10", "program": "The DFT code and BoltzTraP2 26.3.1", "known_error": "In our tests on 28 metals, its plasma frequencies missed the measured ones by 13% in the median and were mostly too high, most of all in the magnets Fe and FeSn, at 1.7 and 2.6 times the measured."}, "notes": ["BoltzTraP2 interpolated the bands from 765 irreducible k-points. The sums over the Fermi surface are at 300 K, without spin–orbit coupling. The plasma frequency is Drude's, unscreened. All electrons are taken to have one mean free path λ, which isn't calculated. Correlations that make electrons heavier are left out."], "structure": {"cell": {"a": 13.998, "b": 3.323, "c": 11.705, "beta": 120.78}, "sites": [["Ta", "4i", 0.0794, 0, 0.1386], ["Ta", "4i", 0.2678, 0, 0.6147], ["Te", "4i", 0.0626, 0, 0.3667], ["Se", "4i", 0.2958, 0, 0.2706], ["Se", "4i", 0.4015, 0, 0.0307]], "relaxed_in": "r²SCAN+rVV10", "starting_structure": "a calculated one from the Open Quantum Materials Database"}, "values": {"plasma_frequency_eV": 1.7, "rms_fermi_velocity_1e5_m_per_s": 2.65, "resistivity_times_mean_free_path_1e-16_ohm_m2": 47.4, "lowest_plasma_frequency_eV": 1.31, "highest_plasma_frequency_eV": 2.08, "resistivity_times_mean_free_path_along_best_axis_1e-16_ohm_m2": 31.7, "resistivity_times_mean_free_path_along_worst_axis_1e-16_ohm_m2": 83.1}, "ground_state": {"method": "r²SCAN+rVV10", "program": "dft", "energy_above_hull_meV_per_atom": 41, "magnetic_order": "none"}, "notes_on_the_results": {"notes": ["The plasma frequency is 2.08 eV along b, 1.62 at 7° from c and 1.31 at 7° from the normal to the bc plane, with a root mean square of 1.70. On their own k-mesh, these sums have 0.37 states per eV and atom at the Fermi level.", "The resistivity times λ is 31.7 × 10⁻¹⁶ Ω m² along b, 50.9 at 9° from c and 83.1 at 9° from the normal to the bc plane, with a harmonic mean of 47.4."]}, "run_times": {"this_property": ["r²SCAN+rVV10 single point with band energies, 5 runs (10 atoms, 225 k-points): from 17 s to 26 s (both of those: bands at 320 k-points) on 16 vCPUs, summing to 1.8 min.", "BoltzTraP2, band interpolation and Boltzmann transport, 3 runs (10 atoms, 4 bands): from 2 s (111 irreducible k-points) to 7 s (765 irreducible k-points) on 4 vCPUs (AMD EPYC), summing to 12 s.", "Together these used 29 vCPU-minutes."]}}